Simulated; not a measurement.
{"material": "amorphous SiO₂/largely crystalline HfO₂ with an oxide layer of 75% In and 25% Sr", "family": "dipole layers between amorphous silica and largely crystalline hafnia", "design": {"dopant": "In", "codopant": "Sr", "share": 25}, "added_cations_1e14_per_cm2": {"In": 5.44, "Sr": 1.81}, "method": "Learned potentials made this structure. NEP89 quenched the two films, and PET-MAD relaxed them, and then, with every mass set to 25 u, melted the middle of the stack at 5000 K, held it at 3200 K for 4.5 ps, cooled it to 1400 K in 9 ps and then to 100 K, and relaxed it. r²SCAN at 500 eV (PAW, Γ point, dipole correction) then relaxed it for up to 12 steps, towards 0.12 eV/Å. Atoms tagged 0 stayed where the potentials put them, and those tagged 2 moved as one body. The undoped stacks' and crystalline oxides' values were calculated beforehand in the DFT code, with the same PAW files. A threshold shift is the vacuum step of a blank, which is the same stack with a layer of HfO₂, less this stack's.", "check_against_measurements": "This method missed its check: for six elements, differences between mean shifts were 0.32 V off, where 0.25 was allowed and predicting no change gives 0.44. That supports a large change's direction, and not its size. The other quantities are unchecked. No measured shift was compared for In. Measured with Sr alone, in other stacks: the most negative of five caps of unknown dose (Kirsch et al., Applied Physics Letters, 2008), whose shifts were 0.25 to 0.6 V in size (Sivasubramani et al., VLSI Symposium 2007).", "limits": "There is no silicon channel, gate metal or fixed charge, and the layer was put at the interface by hand. The potentials have no explicit long-range electrostatics. PET-MAD's energies favour large dipoles more than r²SCAN's do, so it probably exaggerates differences between layers. The slab's free faces can set its gap. The melt's height is fixed by an assumed volume for each oxide, which the added thickness mostly repeats.", "note": "This is one small glass. Its step scatters from glass to glass by 0.6 to 1.2 V, depending on the layer, so only the mean of many is a prediction. A state's shares are as the DFT code divides it among the atoms, and another division would give other shares.", "zero_of_the_shifts": "The blank only adds HfO₂ to HfO₂, which should shift nothing, yet its vacuum step lies 0.26 ± 0.05 V from that of the stack with no layer, for an unknown cause. So the zero of these shifts is unsure by about that much, and those from the blank were mostly more negative than the measured ones.", "threshold_shift_of_all_cells_V": {"mean": -0.549, "standard_error": 0.076, "cells": 127, "mean_from_the_stack_with_no_layer": -0.278}, "r2SCAN": {"vacuum_step_hafnia_less_silica_eV": -1.006, "slab_gap_eV": 2.648, "highest_filled_state_shares": {"Si": 0.01, "O": 0.95, "Hf": 0.0, "Sr": 0.0, "In": 0.04}, "lowest_empty_state_shares": {"Si": 0.02, "O": 0.52, "Hf": 0.03, "Sr": 0.01, "In": 0.41}, "threshold_shift_V": -0.907, "largest_force_left_eV_per_angstrom": 0.085, "dopants": {"In": {"effective_coordination_number": 4.4, "oxygen_bond_angstrom": 2.109, "share_of_its_oxygens_on_Si": 0.45, "share_of_its_oxygens_on_Hf": 0.55}, "Sr": {"effective_coordination_number": 6.73, "oxygen_bond_angstrom": 2.633, "share_of_its_oxygens_on_Si": 0.57, "share_of_its_oxygens_on_Hf": 0.57}}, "Si_O_Si_bridges": 43, "oxygens_on_one_Si": 10, "O_O_bonds": 0}, "structure_from_the_learned_potentials": {"cell_angstrom": [10.5, 10.5, 29.0], "elements": "Si Si O O O O Si Si O Si Si Si O O Si O O O O O Si Si Si O Si Si O O Si Si O Si O O O O O Si Si O O O O O O O O O O O Si O Si O O O Si O O O Si O O O O O O O O Si Si O O O O O O O O Hf Hf O Hf Hf O O Hf O O Hf Hf O O O Hf O O O O O O O Hf O O Hf Hf Hf Hf O O Hf Hf O O O Hf Hf O O O O O O Hf O O Hf Hf O O O O Hf O O Hf O O O Hf O Hf O Sr O In In O O In O O O Sr O In O O O In O In", "tags": "0101000101110111110101010110000011101111000110111011010110100001100110101222221122222221122112121212111111122221122122211121221212122111112211111111111111111111111", "positions_angstrom": [[0.085, 1.847, 6.375], [1.08, 8.146, 9.417], [5.733, 1.923, 9.038], [1.64, 2.229, 11.694], [9.48, 2.924, 5.744], [9.494, 8.159, 6.315], [8.336, 3.964, 6.371], [1.008, 9.306, 12.324], [6.788, 7.422, 6.085], [3.019, 3.096, 11.536], [6.916, 1.695, 10.127], [3.486, 4.415, 15.514], [6.843, 3.628, 5.796], [3.545, 6.954, 12.295], [4.893, 7.378, 11.493], [9.456, 9.376, 16.03], [5.932, 6.103, 11.743], [0.154, 0.157, 11.959], [8.656, 5.58, 6.266], [8.033, 7.188, 12.947], [0.212, 9.227, 6.666], [0.437, 1.615, 12.574], [4.4, 2.756, 8.643], [5.5, 0.282, 13.892], [8.275, 7.118, 6.747], [8.851, 7.252, 9.766], [1.478, 8.791, 10.845], [4.267, 8.167, 5.304], [3.259, 9.254, 6.054], [3.869, 7.798, 8.422], [1.657, 8.867, 5.943], [5.261, 3.991, 6.057], [5.454, 4.349, 18.002], [8.179, 6.01, 10.509], [9.551, 2.465, 12.503], [4.216, 2.88, 5.432], [4.436, 3.179, 16.057], [6.311, 9.486, 13.458], [7.526, 5.971, 11.983], [3.588, 3.145, 9.993], [1.594, 2.156, 5.826], [10.28, 0.24, 6.179], [2.362, 7.375, 8.85], [4.676, 7.752, 9.897], [2.038, 9.439, 13.523], [8.092, 7.309, 8.367], [8.348, 1.493, 9.357], [4.047, 2.443, 12.586], [7.247, 3.092, 11.038], [3.715, 9.208, 7.624], [8.763, 3.495, 11.544], [8.614, 8.552, 10.732], [5.203, 6.975, 5.983], [8.332, 4.69, 12.573], [8.313, 3.641, 7.951], [7.908, 9.742, 13.067], [8.741, 8.557, 12.353], [0.012, 2.103, 7.977], [10.43, 7.018, 9.602], [4.516, 6.73, 7.423], [3.172, 1.799, 6.103], [5.078, 5.465, 5.357], [3.427, 1.845, 7.714], [2.546, 4.606, 11.886], [9.691, 3.594, 10.191], [3.462, 0.288, 5.547], [4.916, 3.97, 7.67], [5.563, 8.621, 12.297], [6.459, 0.764, 11.323], [9.313, 2.744, 8.845], [2.844, 5.676, 13.063], [0.502, 9.185, 8.285], [2.046, 3.69, 15.503], [4.3, 4.294, 21.883], [1.823, 2.539, 23.641], [4.632, 6.044, 23.695], [9.882, 2.537, 23.696], [1.824, 6.042, 23.642], [8.052, 4.264, 17.91], [9.478, 6.072, 18.299], [3.189, 9.541, 22.168], [7.072, 9.543, 23.64], [5.777, 7.79, 23.27], [0.526, 4.286, 23.271], [4.3, 0.792, 21.884], [1.772, 7.792, 21.682], [0.525, 7.788, 23.27], [9.707, 6.174, 16.089], [8.15, 0.815, 18.07], [0.528, 0.787, 23.271], [8.44, 9.54, 22.168], [9.492, 2.748, 16.145], [5.332, 7.712, 17.912], [9.552, 0.789, 21.883], [4.201, 2.546, 18.285], [7.022, 7.788, 21.683], [8.159, 9.475, 19.955], [1.823, 9.539, 23.641], [2.863, 0.851, 17.917], [7.074, 6.043, 23.642], [3.669, 5.867, 16.344], [2.907, 9.603, 19.943], [6.793, 4.304, 19.575], [2.927, 2.467, 20.003], [5.633, 6.062, 19.851], [1.48, 7.831, 19.602], [1.494, 4.273, 19.595], [3.189, 6.044, 22.168], [5.775, 0.79, 23.27], [4.631, 9.54, 23.695], [7.07, 2.539, 23.64], [4.109, 9.576, 18.17], [9.418, 9.555, 18.285], [9.883, 6.038, 23.693], [1.772, 4.291, 21.685], [2.817, 7.725, 18.152], [8.439, 2.537, 22.169], [8.44, 6.038, 22.168], [4.629, 2.544, 23.696], [0.367, 9.627, 19.738], [5.638, 2.549, 19.755], [1.612, 6.085, 14.012], [9.55, 4.286, 21.884], [8.169, 2.611, 19.985], [3.19, 2.543, 22.168], [7.022, 0.79, 21.684], [0.381, 2.508, 19.675], [5.774, 4.292, 23.272], [9.389, 2.553, 18.268], [7.02, 4.292, 21.685], [0.381, 6.039, 19.79], [1.772, 0.793, 21.683], [9.551, 7.789, 21.881], [6.744, 7.786, 19.512], [6.627, 6.103, 15.7], [2.872, 6.028, 20.084], [6.723, 0.771, 19.514], [6.494, 8.603, 14.843], [4.301, 7.792, 21.882], [9.882, 9.538, 23.695], [1.564, 0.805, 19.484], [0.11, 7.818, 18.025], [4.094, 6.009, 18.465], [5.632, 9.501, 19.667], [3.284, 0.804, 14.684], [8.083, 7.784, 17.891], [9.915, 0.835, 15.578], [0.2, 4.417, 15.646], [3.981, 4.958, 14.044], [2.918, 4.258, 18.219], [8.165, 7.565, 15.635], [8.18, 6.04, 19.936], [0.782, 1.456, 14.163], [5.341, 0.804, 17.948], [1.456, 7.931, 15.554], [0.127, 0.758, 17.746], [6.056, 2.078, 12.947], [3.772, 9.157, 16.134], [0.134, 4.355, 17.938], [7.056, 2.894, 14.499], [6.576, 4.059, 16.054], [10.26, 8.359, 12.868], [5.006, 7.474, 15.781]]}, "structure_after_r2SCAN": {"cell_angstrom": [10.5, 10.5, 29.0], "elements": "Si Si O O O O Si Si O Si Si Si O O Si O O O O O Si Si Si O Si Si O O Si Si O Si O O O O O Si Si O O O O O O O O O O O Si O Si O O O Si O O O Si O O O O O O O O Si Si O O O O O O O O Hf Hf O Hf Hf O O Hf O O Hf Hf O O O Hf O O O O O O O Hf O O Hf Hf Hf Hf O O Hf Hf O O O Hf Hf O O O O O O Hf O O Hf Hf O O O O Hf O O Hf O O O Hf O Hf O Sr O In In O O In O O O Sr O In O O O In O In", "tags": "0101000101110111110101010110000011101111000110111011010110100001100110101222221122222221122112121212111111122221122122211121221212122111112211111111111111111111111", "positions_angstrom": [[0.085, 1.847, 6.375], [1.074, 8.139, 9.393], [5.733, 1.923, 9.038], [1.477, 2.309, 11.484], [9.48, 2.924, 5.744], [9.494, 8.159, 6.315], [8.336, 3.964, 6.371], [0.956, 9.369, 12.206], [6.788, 7.422, 6.085], [2.869, 3.149, 11.404], [6.916, 1.708, 10.109], [3.339, 4.392, 15.202], [6.843, 3.628, 5.796], [3.495, 7.017, 12.17], [4.878, 7.427, 11.438], [9.335, 9.355, 15.696], [5.903, 6.153, 11.742], [0.076, 0.186, 11.765], [8.656, 5.58, 6.266], [8.007, 7.275, 12.906], [0.212, 9.227, 6.666], [0.345, 1.638, 12.401], [4.4, 2.756, 8.643], [5.386, 0.37, 13.777], [8.275, 7.118, 6.747], [8.841, 7.279, 9.76], [1.49, 8.818, 10.783], [4.267, 8.167, 5.304], [3.259, 9.254, 6.054], [3.869, 7.798, 8.422], [1.657, 8.867, 5.943], [5.261, 3.991, 6.057], [5.314, 4.361, 17.619], [8.15, 6.058, 10.512], [9.443, 2.462, 12.43], [4.216, 2.88, 5.432], [4.277, 3.141, 15.724], [6.241, 9.608, 13.353], [7.493, 6.023, 11.978], [3.562, 3.187, 9.933], [1.594, 2.156, 5.826], [10.28, 0.24, 6.179], [2.362, 7.375, 8.85], [4.706, 7.786, 9.85], [1.986, 9.508, 13.386], [8.092, 7.309, 8.367], [8.36, 1.496, 9.373], [3.831, 2.46, 12.487], [7.186, 3.142, 10.977], [3.715, 9.208, 7.624], [8.691, 3.54, 11.503], [8.564, 8.609, 10.67], [5.203, 6.975, 5.983], [8.311, 4.742, 12.548], [8.313, 3.641, 7.951], [7.862, 9.839, 12.993], [8.695, 8.658, 12.281], [0.012, 2.103, 7.977], [10.419, 7.027, 9.622], [4.516, 6.73, 7.423], [3.172, 1.799, 6.103], [5.078, 5.465, 5.357], [3.427, 1.845, 7.714], [2.408, 4.684, 11.638], [9.65, 3.64, 10.171], [3.462, 0.288, 5.547], [4.916, 3.97, 7.67], [5.529, 8.688, 12.21], [6.426, 0.779, 11.286], [9.313, 2.744, 8.845], [2.728, 5.723, 12.832], [0.502, 9.185, 8.285], [1.893, 3.691, 15.147], [4.13, 4.283, 21.472], [1.653, 2.527, 23.23], [4.462, 6.032, 23.284], [9.712, 2.525, 23.285], [1.654, 6.03, 23.231], [7.909, 4.272, 17.525], [9.332, 6.054, 17.918], [3.019, 9.529, 21.757], [6.902, 9.531, 23.229], [5.607, 7.778, 22.859], [0.356, 4.275, 22.86], [4.13, 0.78, 21.473], [1.602, 7.78, 21.272], [0.355, 7.776, 22.858], [9.55, 6.14, 15.737], [7.998, 0.807, 17.66], [0.358, 0.776, 22.86], [8.27, 9.528, 21.757], [9.328, 2.745, 15.781], [5.189, 7.689, 17.54], [9.382, 0.777, 21.472], [4.051, 2.53, 17.895], [6.852, 7.776, 21.272], [7.995, 9.468, 19.552], [1.653, 9.528, 23.23], [2.713, 0.842, 17.492], [6.904, 6.031, 23.232], [3.544, 5.851, 16.0], [2.746, 9.597, 19.536], [6.641, 4.3, 19.189], [2.767, 2.447, 19.592], [5.473, 6.049, 19.483], [1.319, 7.814, 19.205], [1.341, 4.258, 19.188], [3.019, 6.032, 21.757], [5.605, 0.778, 22.86], [4.461, 9.529, 23.284], [6.9, 2.528, 23.229], [3.971, 9.56, 17.795], [9.27, 9.54, 17.899], [9.713, 6.026, 23.282], [1.602, 4.279, 21.274], [2.662, 7.708, 17.764], [8.269, 2.526, 21.758], [8.27, 6.027, 21.757], [4.459, 2.532, 23.285], [0.211, 9.617, 19.347], [5.487, 2.545, 19.352], [1.48, 6.12, 13.749], [9.38, 4.274, 21.473], [8.011, 2.6, 19.577], [3.02, 2.531, 21.757], [6.852, 0.778, 21.273], [0.226, 2.496, 19.291], [5.604, 4.28, 22.861], [9.247, 2.538, 17.884], [6.85, 4.28, 21.274], [0.221, 6.019, 19.402], [1.602, 0.781, 21.272], [9.381, 7.778, 21.47], [6.591, 7.771, 19.12], [6.476, 6.113, 15.258], [2.701, 6.017, 19.683], [6.572, 0.762, 19.104], [6.394, 8.722, 14.727], [4.131, 7.781, 21.47], [9.712, 9.526, 23.284], [1.404, 0.794, 19.072], [-0.039, 7.802, 17.642], [3.945, 6.007, 18.092], [5.479, 9.492, 19.276], [3.139, 0.849, 14.587], [7.937, 7.758, 17.515], [9.669, 0.822, 15.219], [0.037, 4.396, 15.258], [3.862, 4.938, 13.747], [2.777, 4.247, 17.827], [8.041, 7.547, 15.291], [8.02, 6.025, 19.546], [0.702, 1.438, 13.971], [5.196, 0.792, 17.551], [1.292, 7.958, 15.29], [-0.022, 0.755, 17.372], [5.845, 2.154, 12.8], [3.636, 9.133, 15.794], [-0.006, 4.336, 17.548], [6.979, 2.932, 14.245], [6.459, 4.108, 15.751], [10.21, 8.441, 12.782], [4.865, 7.467, 15.404]]}, "run_times": ["melt and quench of 2 cells with the learned potential PET-MAD, 64 runs (163 atoms): 2,027 to 4,912 s each on 4 vCPUs (AMD EPYC, Intel Xeon).", "r²SCAN relaxation, 127 runs (163 atoms): 136 to 1,043 s each on 16 vCPUs (AMD EPYC, Intel Xeon).", "HSE06 single point, 4 runs (163 atoms): 420 to 833 s each on 16 vCPUs (AMD EPYC, Intel Xeon)."]}